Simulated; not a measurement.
{"formula": "Pd4Zn5Al", "space_group": "C2/m", "property": "electric field gradients and quadrupole couplings", "method": {"name": "r²SCAN", "program": "our DFT code", "known_error": "In our tests on 74 crystals, 83 quadrupole couplings of various elements lay typically 10% from the measured ones, and within 25% four times in five, though small ones can be far off."}, "notes": ["The gradients are for atoms at rest. Vzz is the tensor's principal value of largest size. A coupling is the size of eQVzz/h, for the isotope's tabulated quadrupole moment Q (Stone, IAEA, INDC(NDS)-0833, 2021). A site's number counts its element's sites in the structure's order."], "caution": "Some of these results are doubtful; see the notes after them.", "values": {"sites": {"Pd1": {"Vzz_1e21_V_per_m2": 1.59, "asymmetry": 0.53, "isotope": "105Pd", "quadrupole_coupling_size_MHz": 25.3, "highest_NQR_line_MHz": 7.24}, "Pd2": {"Vzz_1e21_V_per_m2": 2.02, "asymmetry": 0.63, "isotope": "105Pd", "quadrupole_coupling_size_MHz": 32.3, "highest_NQR_line_MHz": 9.09}, "Zn1": {"Vzz_1e21_V_per_m2": 0.86, "asymmetry": 0.88, "isotope": "67Zn", "quadrupole_coupling_size_MHz": 2.55, "highest_NQR_line_MHz": 0.687}, "Zn2": {"Vzz_1e21_V_per_m2": 1.83, "asymmetry": 0.44, "isotope": "67Zn", "quadrupole_coupling_size_MHz": 5.39, "highest_NQR_line_MHz": 1.56}, "Zn3": {"Vzz_1e21_V_per_m2": -1.07, "asymmetry": 0.84, "isotope": "67Zn", "quadrupole_coupling_size_MHz": 3.16, "highest_NQR_line_MHz": 0.859}, "Al": {"Vzz_1e21_V_per_m2": 1.68, "asymmetry": 0.32, "Vzz_axis": "towards a neighbouring Zn", "isotope": "27Al", "quadrupole_coupling_size_MHz": 5.96, "highest_NQR_line_MHz": 1.75}}}, "structure": {"cell": {"a": 12.783, "b": 4.29, "c": 5.305, "beta": 105.32}, "sites": [["Pd", "4i", 0.1959, 0, 0.799], ["Pd", "4i", 0.4033, 0, 0.6008], ["Zn", "2a", 0, 0, 0], ["Zn", "4i", 0.2028, 0, 0.3032], ["Zn", "4i", 0.3979, 0, 0.0945], ["Al", "2c", 0, 0, 0.5]], "relaxed_in": "r²SCAN", "starting_structure": "a calculated one from the Alexandria database"}, "ground_state": {"method": "r²SCAN", "program": "our DFT code", "energy_above_hull_meV_per_atom": 48, "magnetic_order": "none"}, "notes_on_the_results": {"notes": ["By Löwdin's projections, Al's p orbital along the axis of Vzz holds 0.98 electrons, and the two across it 0.98 each on average. These counts move charge from anions to cations, so they compare only between sites with like neighbours, and to about 0.03 electron. In our tests an imbalance of under 0.2 electron followed the gradient poorly.", "The gradient at Pd1 and Pd2 is what is left of large parts that cancel. In our repeats of gradients over 0.3 × 10²¹ V/m² that passed our other checks, our DFT code's and VASP's sizes differed by over a quarter at 3 of 36 sites of Pd and 12 of 55 of Pt.", "At Pd1, Pd2, Zn1, Zn2 and Zn3, a coarser mesh of k-points may change the gradient by up to a quarter, or by 0.04 × 10²¹ V/m² where it is small.", "Where the asymmetry is near 1, Vzz's sign and axis say little."]}, "run_times": {"this_property": ["Our DFT code, r²SCAN single point with electric field gradients, 2 runs (10 atoms): 33 s (1,500 k-points) and 53 s (3,120 k-points) on 16 vCPUs (AMD EPYC).", "Our DFT code, r²SCAN single point (10 atoms, 768 k-points): 22 s on 16 vCPUs (AMD EPYC).", "Together these used 29 vCPU-minutes."]}}